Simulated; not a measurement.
{"formula": "La5Ga2Ge", "space_group": "I4/mcm", "property": "magnetic ground state among collinear orders", "method": {"name": "r²SCAN", "program": "dft", "known_error": "On metals with no moment on V to Ni or in an f shell in our tests, it told rightly whether a magnet has a net moment or is an antiferromagnet in 4 of 7, gave moments to 7 of 18 that have no magnetic order, and made weak magnets' moments several times too large. Its competing phases and elements may have used any of our builds. Put on one zero, their energies agreed within 0.13 meV per atom in nine of ten, but about one magnetic run in fifty ended in another state."}, "notes": ["The moments are spins alone, and a site's is that within a sphere whose radius is about 0.4 of its atom's shortest bond.", "A label such as La1 counts that element's sites, in the structure's order.", "r²SCAN can give a metal moments that are too large, or that the real one lacks, and can choose the wrong order."], "caution": "Some of these results are doubtful; see the notes after them.", "values": {"magnetic_order": "ferromagnetic", "kind_of_order_is_decided_in_this_method": true, "net_moment_μB_per_formula_unit": 0.38, "magnetisation_T": 0.019, "site_moments_μB": {"La1": -0.16, "La2": 0.06}, "spin_polarisation_at_fermi_level_percent": -13, "list_of_orders": [{"order": "parallel spins", "energy_meV_per_magnetic_atom": 0}, {"order": "no moments", "energy_meV_per_magnetic_atom": 57}]}, "structure": {"cell": {"a": 8.331, "c": 13.587}, "sites": [["La", "4c", 0, 0, 0], ["La", "16l", 0.1731, 0.6731, 0.1499], ["Ga", "8h", 0.3808, 0.8808, 0], ["Ge", "4a", 0, 0, 0.25]], "relaxed_in": "r²SCAN", "starting_structure": "a calculated one from the Alexandria database"}, "ground_state": {"method": "r²SCAN", "program": "dft", "energy_above_hull_meV_per_atom": 19}, "notes_on_the_results": {"notes": ["By their coarse meshes of k-points, the list's energies can be several meV off.", "The polarisation is averaged over about 0.1 eV, and is negative since it favours the minority spin.", "This is the lowest state found from eight collinear starts. The list's distances and energies, per magnetic atom, are from rougher runs with fewer k-points, on the structure relaxed from parallel spins. With the two compared states relaxed and with the full k-points, the best other state lies 45 meV per magnetic atom higher. The atoms that count as magnetic here are 1/5 of the La."]}}